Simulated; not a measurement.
{"formula": "NiSb3(PO4)6", "space_group": "R3", "property": "relaxed structure and formation energy", "method": {"name": "r²SCAN+U (U = 2.4 eV on Ni)", "program": "dft", "known_error": "On oxides and halides with a U in our tests, it missed measured formation enthalpies by 0.03 eV per atom and volumes by 1% on average. Its competing phases and elements may have used any of our builds. Put on one zero, their energies agreed within 0.13 meV per atom in nine of ten, but about one magnetic run in fifty ended in another state."}, "notes": ["The values with spin–orbit coupling rest on a further run, with no atom moved and the spins started along c. All the others leave it out.", "The hull is built from a list of measured and predicted phases of these elements, in the same method. Most of those were relaxed by a learned potential and then loosely by DFT, which in a few left the potential's cell as it was.", "The energies of the metals with a U, and of O₂, F₂ and Cl₂, each have a shift that is fitted to measured formation enthalpies.", "A label such as Sb1 counts that element's sites, in the structure's order.", "The formation energy is relative to Ni's fitted energy, rhombohedral Sb, black P (measured enthalpies usually start from red P or else from white P, which lies higher) and O₂'s fitted energy.", "Our list of phases has no other structure of this formula, so none was compared.", "In our tests on oxides, the gap in r²SCAN with a U missed measured ones by 0.5 eV on average, and was about as often too wide as too narrow.", "r²SCAN+U can choose the wrong magnetic order, or give one to a crystal that really has none."], "caution": "Some of these results are doubtful; see the notes after them.", "values": {"formation_energy_eV_per_atom": -2.068, "energy_above_hull_meV_per_atom": 13, "band_gap_eV": 1.05, "gap_is_direct": true, "least_direct_gap_eV": 1.05, "density_g_per_cm3": 3.76, "volume_Å3_per_atom": 12.91, "magnetic_order": "ferromagnetic", "kind_of_order_is_decided_in_this_method": false, "net_moment_μB_per_formula_unit": 3.0, "formation_energy_with_spin_orbit_eV_per_atom": -2.064, "band_gap_with_spin_orbit_eV": 1.04, "dimensions_of_bonding": 3, "is_polar": true, "nearest_neighbours_Å": {"P–O": 1.49, "Ni–O": 1.95, "Sb–O": 1.95}, "neighbours": {"Ni": "6 O (3 at 1.95 and 3 at 1.97 Å) [NiO₆ octahedron]", "Sb1, Sb2 and Sb3": "6 O at 1.95 to 1.96 Å [SbO₆ octahedron, angles 84 to 98°]", "P1 and P2": "4 O at 1.49 to 1.55 Å", "O1, O2, O4, O5, O6 and O8": "1 P at 1.54 to 1.55 Å and 1 Sb at 1.95 to 1.96 Å (P–O–Sb 136 to 153°)", "O3 and O7": "1 P at 1.49 Å and 1 Ni at 1.95 to 1.97 Å (P–O–Ni 137 to 141°)"}, "lowest_mixture_of_other_formulas": [{"formula": "SbO(PO4)", "space_group": "C2/c", "share_of_atoms": 0.618, "formation_energy_eV_per_atom": -2.045, "structure_is_from": "the Materials Project"}, {"formula": "NiP4O11", "space_group": "P2_1/c", "share_of_atoms": 0.235, "formation_energy_eV_per_atom": -2.228, "structure_is_from": "the Materials Project"}, {"formula": "NiP2O6", "space_group": "C2/c", "share_of_atoms": 0.132, "formation_energy_eV_per_atom": -2.215, "structure_is_from": "the Materials Project"}, {"formula": "O2", "share_of_atoms": 0.015}], "energy_above_that_mixture_meV_per_atom": 13}, "structure": {"cell": {"a": 8.273, "c": 22.215}, "sites": [["Ni", "3a", 0, 0, 0.0037], ["Sb", "3a", 0, 0, 0.2138], ["Sb", "3a", 0, 0, 0.499], ["Sb", "3a", 0, 0, 0.708], ["P", "9b", 0.004, 0.2848, 0.104], ["P", "9b", 0.0025, 0.7127, 0.6079], ["O", "9b", 0.0835, 0.2213, 0.7583], ["O", "9b", 0, 0.8028, 0.5472], ["O", "9b", 0.0855, 0.2201, 0.0561], ["O", "9b", -0.0302, 0.8011, 0.268], ["O", "9b", 0.1429, 0.4613, 0.8325], ["O", "9b", 0.1976, 0.7532, 0.3236], ["O", "9b", 0.1968, 0.7566, 0.6222], ["O", "9b", 0.1306, 0.4974, 0.113]], "relaxed_in": "r²SCAN+U (U = 2.4 eV on Ni)", "before_relaxation": {"source": "a calculated one from the Materials Project", "space_group": "R3", "cell": {"a": 8.648, "c": 22.178}, "sites": [["Ni", "3a", 0, 0, 0], ["Sb", "3a", 0, 0, 0.2122], ["Sb", "3a", 0, 0, 0.4999], ["Sb", "3a", 0, 0, 0.7134], ["P", "9b", 0.0006, 0.2852, 0.1046], ["P", "9b", 0.004, 0.7119, 0.6066], ["O", "9b", 0.0281, 0.1919, 0.7688], ["O", "9b", 0.0299, 0.8257, 0.549], ["O", "9b", 0.0309, 0.2056, 0.0493], ["O", "9b", 0.0319, 0.8383, 0.268], ["O", "9b", 0.1575, 0.4581, 0.8312], ["O", "9b", 0.1623, 0.7022, 0.3301], ["O", "9b", 0.1677, 0.6947, 0.6114], ["O", "9b", 0.1687, 0.4744, 0.1121]]}}, "notes_on_the_results": {"notes": ["DFT reaches this structure both by itself and after a learned potential has taken the relaxation's first steps. No distortion of lower symmetry was looked for, except any that an order of spins or orbitals brings, so the crystal may be unstable against one.", "The crystal's relaxation moved far from the starting structure.", "Through its 6 O, Ni shares corners with 6 P. Through its 6 O, each Sb shares corners with 6 P. Through its 4 O, each P shares corners with 1 Ni and 3 Sb.", "The relaxed crystal is itself among the listed phases, one from Alexandria.", "The magnetic order is undecided, since the lowest states are too close to rank with confidence. The spins lie 8.3 Å or more apart and hardly couple, so they would be paramagnetic at all but the lowest temperatures.", "Occupations of the d shells' natural orbitals, out of 1 for each spin, with U = 2.4 eV on Ni: Ni, majority 1.00 × 3, 0.99 × 2 and minority 1.00 × 2, 0.29 × 2, 0.25.", "The electrons with a U may settle in several states, and this is the lowest that a search found in this cell.", "The band gap is direct, at a point near k = (0, 0, 0.53). Both edges of the gap belong to the minority spin. The valence bands are as high at Γ, to within 0.01 eV. The conduction bands are as low at the zone-boundary point k = (0, 0, 1.5), to within 0.01 eV. Here k is in the reciprocal axes of the conventional cell."]}, "run_times": {"relaxation_and_ground_state": ["The learned potential PET-OMat, first guess at the structure, which DFT may not use (34 atoms): 13 s on 4 vCPUs (AMD EPYC).", "r²SCAN+U single point, 14 runs (spin-polarised): from 9 s (34 atoms, 25 k-points, light settings) to 44 s (34 atoms, 25 k-points) on 16 vCPUs (AMD EPYC), summing to 6.1 min.", "r²SCAN+U single point, 3 runs (34 atoms, light settings): from 16 s (25 k-points) to 24 s (16 k-points, spin-polarised) on 4 vCPUs (AMD EPYC), summing to 61 s.", "r²SCAN+U search for the lowest filling of the orbitals, 3 runs (34 atoms, 9 k-points, spin-polarised, light settings): 36 s to 12 min each on 4 vCPUs (AMD EPYC), summing to 18 min.", "r²SCAN+U single point, 2 runs (34 atoms, 25 k-points, spin-polarised): 32 to 65 s each on 16 vCPUs (AMD EPYC).", "r²SCAN+U relaxation, 2 runs (34 atoms, spin-polarised): 38 s (50 k-points, 6 steps) and 2.1 min (25 k-points, 15 steps) on 16 vCPUs (AMD EPYC).", "r²SCAN+U single point with band energies, 3 runs (34 atoms, spin-polarised): from 17 s (16 k-points, bands at 15 k-points) to 56 s (98 k-points, bands at 42 k-points) on 16 vCPUs (AMD EPYC), summing to 2.1 min.", "r²SCAN+U+SOC single point with band energies (34 atoms, 16 k-points, bands at 15 k-points): 40 s on 16 vCPUs (AMD EPYC).", "Together these used 4.8 vCPU-hours."]}}